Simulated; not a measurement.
{"formula": "K2Mg2PoO6", "space_group": "C2/m", "property": "electric field gradients and quadrupole couplings", "method": {"name": "r²SCAN", "program": "dft", "known_error": "In our tests on 74 crystals, 83 quadrupole couplings of various elements lay typically 10% from the measured ones, and within 25% four times in five, though small ones can be far off."}, "notes": ["The gradients are for atoms at rest. Vzz is the tensor's principal value of largest size. A coupling is the size of eQVzz/h, for the isotope's tabulated quadrupole moment Q (Stone, IAEA, INDC(NDS)-0833, 2021). A site's number counts its element's sites in the structure's order.", "Spin–orbit coupling is left out, which can move the gradients at and beside Po. In our tests it moved some heavy elements' by next to nothing, and Bi's in Bi₂Se₃ by over half.", "We haven't compared a gradient at Po with measurement, so the known error doesn't cover it.", "The remaining notes are on the crystal's structure and ground state.", "Nearly all the compounds of Po from which the hull is built are copies of like elements' compounds, so a missing competing phase is likelier than usual."], "caution": "The crystal's structure or ground state is in some doubt; see the notes after the results.", "values": {"sites": {"K": {"Vzz_1e21_V_per_m2": -4.84, "asymmetry": 0.26, "isotope": "39K", "quadrupole_coupling_size_MHz": 7.05, "highest_NQR_line_MHz": 3.57}, "Mg": {"Vzz_1e21_V_per_m2": 1.01, "asymmetry": 0.32, "Vzz_axis": "at 66° to its shortest bond (to O)", "isotope": "25Mg", "quadrupole_coupling_size_MHz": 4.86, "highest_NQR_line_MHz": 1.43}, "Po": {"Vzz_1e21_V_per_m2": 9.97, "asymmetry": 0.11}, "O1": {"Vzz_1e21_V_per_m2": 11.2, "asymmetry": 0.04, "isotope": "17O", "quadrupole_coupling_size_MHz": 6.92, "highest_NQR_line_MHz": 2.07}, "O2": {"Vzz_1e21_V_per_m2": 11.2, "asymmetry": 0.09, "isotope": "17O", "quadrupole_coupling_size_MHz": 6.96, "highest_NQR_line_MHz": 2.08}}}, "structure": {"cell": {"a": 5.466, "b": 9.365, "c": 6.566, "beta": 107.98}, "sites": [["K", "4g", 0, 0.1745, 0], ["Mg", "4h", 0, 0.335, 0.5], ["Po", "2c", 0, 0, 0.5], ["O", "4i", 0.2571, 0, 0.3283], ["O", "8j", 0.2217, 0.1628, 0.6732]], "relaxed_in": "r²SCAN", "starting_structure": "a guess, made by putting other elements into another crystal's structure, with its cell estimated from like compounds, by learned potentials and a fit to DFT's volumes"}, "ground_state": {"method": "r²SCAN", "program": "dft", "energy_above_hull_meV_per_atom": 0, "magnetic_order": "none"}, "notes_on_the_results": {"notes": ["The remaining notes are on the crystal's structure and ground state.", "Spin–orbit coupling narrows the gap in r²SCAN little, if at all. In our tests on such compounds of Pb, Bi or Po, that gap was typically 20 to 30% narrower than HSE06's, which may itself be too wide."]}, "run_times": {"this_property": ["r²SCAN single point with electric field gradients (11 atoms, 240 k-points): 26 s on 4 vCPUs (Intel Xeon)."]}}